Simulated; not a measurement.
{"series": "Crystals in Fm-3m with 1 Li, 1 Rh and 2 X in the primitive cell: Hall coefficients", "what_changes": "the element X, and at times its site or the structure's type", "about": "These values are gathered from the members' own records, and the series may have further members that aren't given here. A pair of members is compared in the methods that have both. The methods disagree on it if two put it in opposite orders, each by more than any stated margin, and it's otherwise too close to tell if one is within that margin. Signs are counted likewise. A percentage is null where the mean size is within the margin. Agreement between methods doesn't show that they're right.", "quantities": [{"quantity": "the mean weak-field Hall coefficient at 295 K, for equal mean free paths, in 1e-10 m³/C", "methods_and_checks": ["Plane-wave PAW DFT, on perfect crystals at zero pressure, some of which may really be disordered, or stable only at another pressure or temperature. The main method is r²SCAN. Every method takes the main one's 0 K lattice. The transport is semiclassical, and the scattering isn't calculated: all states are assumed to have equal paths. The mean is a third of the Hall tensor's trace, and is negative for electrons. Our Hall coefficients missed their lab check, which was fixed beforehand for equal paths. In 15 nonmagnetic compounds at room temperature, two of them silicides and none an aluminide, the main method's differed from the measured ones by a median 59%, with one sign wrong, and 5 of 14 elements' signs were wrong too. For equal times the compounds' differed by 57%, with no sign wrong. With the phonons' own scattering they differed by 39%, with no sign wrong, in the 14 that gave a value. Most of the measurements are of films or were read off figures, and three doubtful ones were left out. Other studies of three of our worst misses, which we looked for only afterwards, differ from those used by up to tenfold and lie nearer to ours, so these figures may overstate our errors up to twofold."], "members": [{"member": "LiRhAl2 (Fm-3m)", "note": "In HSE06 the program warned of a possible lower state, with a gap or unpaired spins, though true metals can get that warning too. None was searched for.", "r²SCAN": 0.588, "PBEsol": 0.577, "LAK": 0.594, "HSE06": 0.607, "r²SCAN with spin–orbit coupling": 0.591}, {"member": "LiRhGa2 (Fm-3m)", "note": "In HSE06 the program warned of a possible lower state, with a gap or unpaired spins, though true metals can get that warning too. None was searched for.", "r²SCAN": 0.568, "PBEsol": 0.405, "LAK": 0.643, "HSE06": 0.635, "r²SCAN with spin–orbit coupling": 0.575}, {"member": "LiRhIn2 (Fm-3m)", "note": "In HSE06 the program warned of a possible lower state, with a gap or unpaired spins, though true metals can get that warning too. None was searched for.", "r²SCAN": 0.779, "PBEsol": 0.766, "LAK": 0.8, "HSE06": 0.794, "r²SCAN with spin–orbit coupling": 0.793}], "agreement": {"margin": 0.05, "all methods": {"on_each_member's_sign": {"agree": 3, "disagree": 0}, "on_each_pair's_order": {"agree": 2, "disagree": 0, "too_close_to_tell": 1}}, "PBEsol against r²SCAN": {"on_each_member's_sign": {"agree": 3, "disagree": 0}, "on_each_pair's_order": {"agree": 2, "disagree": 0, "too_close_to_tell": 1}, "mean_difference": -0.0623, "mean_absolute_difference_as_percent_of_the_mean_size": 9.7, "mean_absolute_difference_in_changes_between_members_as_percent_of_their_mean_size": 72.0}, "LAK against r²SCAN": {"on_each_member's_sign": {"agree": 3, "disagree": 0}, "on_each_pair's_order": {"agree": 2, "disagree": 0, "too_close_to_tell": 1}, "mean_difference": 0.034, "mean_absolute_difference_as_percent_of_the_mean_size": 5.3, "mean_absolute_difference_in_changes_between_members_as_percent_of_their_mean_size": 32.7}, "HSE06 against r²SCAN": {"on_each_member's_sign": {"agree": 3, "disagree": 0}, "on_each_pair's_order": {"agree": 2, "disagree": 0, "too_close_to_tell": 1}, "mean_difference": 0.0337, "mean_absolute_difference_as_percent_of_the_mean_size": 5.2, "mean_absolute_difference_in_changes_between_members_as_percent_of_their_mean_size": 24.6}, "r²SCAN with spin–orbit coupling against r²SCAN": {"on_each_member's_sign": {"agree": 3, "disagree": 0}, "on_each_pair's_order": {"agree": 2, "disagree": 0, "too_close_to_tell": 1}, "mean_difference": 0.008, "mean_absolute_difference_as_percent_of_the_mean_size": 1.2, "mean_absolute_difference_in_changes_between_members_as_percent_of_their_mean_size": 5.2}}}, {"quantity": "the mean weak-field Hall coefficient at 295 K, for equal relaxation times, in 1e-10 m³/C", "methods_and_checks": ["Plane-wave PAW DFT, on perfect crystals at zero pressure, some of which may really be disordered, or stable only at another pressure or temperature. The main method is r²SCAN. Every method takes the main one's 0 K lattice. The transport is semiclassical, and the scattering isn't calculated: all states are assumed to have equal times. The mean is a third of the Hall tensor's trace, and is negative for electrons. Our Hall coefficients missed their lab check, which was fixed beforehand for equal paths. In 15 nonmagnetic compounds at room temperature, two of them silicides and none an aluminide, the main method's differed from the measured ones by a median 59%, with one sign wrong, and 5 of 14 elements' signs were wrong too. For equal times the compounds' differed by 57%, with no sign wrong. With the phonons' own scattering they differed by 39%, with no sign wrong, in the 14 that gave a value. Most of the measurements are of films or were read off figures, and three doubtful ones were left out. Other studies of three of our worst misses, which we looked for only afterwards, differ from those used by up to tenfold and lie nearer to ours, so these figures may overstate our errors up to twofold."], "members": [{"member": "LiRhAl2 (Fm-3m)", "note": "In HSE06 the program warned of a possible lower state, with a gap or unpaired spins, though true metals can get that warning too. None was searched for.", "r²SCAN": 0.715, "PBEsol": 0.698, "LAK": 0.714, "HSE06": 0.703, "r²SCAN with spin–orbit coupling": 0.713}, {"member": "LiRhGa2 (Fm-3m)", "note": "In HSE06 the program warned of a possible lower state, with a gap or unpaired spins, though true metals can get that warning too. None was searched for.", "r²SCAN": 1.01, "PBEsol": 0.978, "LAK": 0.967, "HSE06": 0.928, "r²SCAN with spin–orbit coupling": 0.976}, {"member": "LiRhIn2 (Fm-3m)", "note": "In HSE06 the program warned of a possible lower state, with a gap or unpaired spins, though true metals can get that warning too. None was searched for.", "r²SCAN": 1.17, "PBEsol": 1.21, "LAK": 1.1, "HSE06": 1.09, "r²SCAN with spin–orbit coupling": 1.17}], "agreement": {"margin": 0.05, "all methods": {"on_each_member's_sign": {"agree": 3, "disagree": 0}, "on_each_pair's_order": {"agree": 3, "disagree": 0}}, "PBEsol against r²SCAN": {"on_each_member's_sign": {"agree": 3, "disagree": 0}, "on_each_pair's_order": {"agree": 3, "disagree": 0}, "mean_difference": -0.003, "mean_absolute_difference_as_percent_of_the_mean_size": 3.1, "mean_absolute_difference_in_changes_between_members_as_percent_of_their_mean_size": 15.8}, "LAK against r²SCAN": {"on_each_member's_sign": {"agree": 3, "disagree": 0}, "on_each_pair's_order": {"agree": 3, "disagree": 0}, "mean_difference": -0.038, "mean_absolute_difference_as_percent_of_the_mean_size": 3.9, "mean_absolute_difference_in_changes_between_members_as_percent_of_their_mean_size": 15.2}, "HSE06 against r²SCAN": {"on_each_member's_sign": {"agree": 3, "disagree": 0}, "on_each_pair's_order": {"agree": 3, "disagree": 0}, "mean_difference": -0.058, "mean_absolute_difference_as_percent_of_the_mean_size": 6.0, "mean_absolute_difference_in_changes_between_members_as_percent_of_their_mean_size": 15.4}, "r²SCAN with spin–orbit coupling against r²SCAN": {"on_each_member's_sign": {"agree": 3, "disagree": 0}, "on_each_pair's_order": {"agree": 3, "disagree": 0}, "mean_difference": -0.012, "mean_absolute_difference_as_percent_of_the_mean_size": 1.2, "mean_absolute_difference_in_changes_between_members_as_percent_of_their_mean_size": 7.5}}}, {"quantity": "the mean weak-field Hall coefficient at 295 K, for the phonons' own scattering, in 1e-10 m³/C", "methods_and_checks": ["Plane-wave PAW DFT, on perfect crystals at zero pressure, some of which may really be disordered, or stable only at another pressure or temperature. The main method is r²SCAN. The linearised Boltzmann equation was solved at 295 K, at each functional's own 0 K lattice and without spin–orbit coupling, with harmonic phonons and their couplings from density-functional perturbation theory. It leaves out thermal expansion, anharmonicity, defects and all other scattering. The mean is a third of the Hall tensor's trace, and is negative for electrons. Our Hall coefficients missed their lab check, which was fixed beforehand for equal paths. In 15 nonmagnetic compounds at room temperature, two of them silicides and none an aluminide, the main method's differed from the measured ones by a median 59%, with one sign wrong, and 5 of 14 elements' signs were wrong too. For equal times the compounds' differed by 57%, with no sign wrong. With the phonons' own scattering they differed by 39%, with no sign wrong, in the 14 that gave a value. Most of the measurements are of films or were read off figures, and three doubtful ones were left out. Other studies of three of our worst misses, which we looked for only afterwards, differ from those used by up to tenfold and lie nearer to ours, so these figures may overstate our errors up to twofold."], "members": [{"member": "LiRhAl2 (Fm-3m)", "note": "In HSE06 the program warned of a possible lower state, with a gap or unpaired spins, though true metals can get that warning too. None was searched for.", "r²SCAN": 0.695, "PBEsol": 0.66, "RPBE": 0.711}, {"member": "LiRhGa2 (Fm-3m)", "note": "In HSE06 the program warned of a possible lower state, with a gap or unpaired spins, though true metals can get that warning too. None was searched for.", "r²SCAN": 0.917, "PBEsol": 0.824, "RPBE": 0.77}, {"member": "LiRhIn2 (Fm-3m)", "note": "In HSE06 the program warned of a possible lower state, with a gap or unpaired spins, though true metals can get that warning too. None was searched for.", "r²SCAN": 1.07, "PBEsol": 1.07, "RPBE": 1.09}], "agreement": {"margin": 0.05, "all methods": {"on_each_member's_sign": {"agree": 3, "disagree": 0}, "on_each_pair's_order": {"agree": 3, "disagree": 0}}, "PBEsol against r²SCAN": {"on_each_member's_sign": {"agree": 3, "disagree": 0}, "on_each_pair's_order": {"agree": 3, "disagree": 0}, "mean_difference": -0.0427, "mean_absolute_difference_as_percent_of_the_mean_size": 4.8, "mean_absolute_difference_in_changes_between_members_as_percent_of_their_mean_size": 24.8}, "RPBE against r²SCAN": {"on_each_member's_sign": {"agree": 3, "disagree": 0}, "on_each_pair's_order": {"agree": 3, "disagree": 0}, "mean_difference": -0.037, "mean_absolute_difference_as_percent_of_the_mean_size": 6.8, "mean_absolute_difference_in_changes_between_members_as_percent_of_their_mean_size": 44.5}}}, {"quantity": "the transverse magnetoresistance at 295 K, in 10 T and for a path of 10 nm, in %", "methods_and_checks": ["Plane-wave PAW DFT, on perfect crystals at zero pressure, some of which may really be disordered, or stable only at another pressure or temperature. The main method is r²SCAN. Every method takes the main one's 0 K lattice. The transport is semiclassical, and the scattering isn't calculated: all states are assumed to have equal paths. It's a mean over three axes at right angles, and has no lab check."], "members": [{"member": "LiRhAl2 (Fm-3m)", "note": "In HSE06 the program warned of a possible lower state, with a gap or unpaired spins, though true metals can get that warning too. None was searched for.", "r²SCAN": 0.37, "PBEsol": 0.38, "LAK": 0.37, "HSE06": 0.37, "r²SCAN with spin–orbit coupling": 0.32}, {"member": "LiRhGa2 (Fm-3m)", "note": "In HSE06 the program warned of a possible lower state, with a gap or unpaired spins, though true metals can get that warning too. None was searched for.", "r²SCAN": 0.44, "PBEsol": 0.5, "LAK": 0.38, "HSE06": 0.42, "r²SCAN with spin–orbit coupling": 0.37}, {"member": "LiRhIn2 (Fm-3m)", "note": "In HSE06 the program warned of a possible lower state, with a gap or unpaired spins, though true metals can get that warning too. None was searched for.", "r²SCAN": 0.49, "PBEsol": 0.56, "LAK": 0.44, "HSE06": 0.5, "r²SCAN with spin–orbit coupling": 0.4}], "agreement": {"margin": 0.01, "all methods": {"on_each_member's_sign": {"agree": 3, "disagree": 0}, "on_each_pair's_order": {"agree": 2, "disagree": 0, "too_close_to_tell": 1}}, "PBEsol against r²SCAN": {"on_each_member's_sign": {"agree": 3, "disagree": 0}, "on_each_pair's_order": {"agree": 3, "disagree": 0}, "mean_difference": 0.0467, "mean_absolute_difference_as_percent_of_the_mean_size": 10.8, "mean_absolute_difference_in_changes_between_members_as_percent_of_their_mean_size": 50.0}, "LAK against r²SCAN": {"on_each_member's_sign": {"agree": 3, "disagree": 0}, "on_each_pair's_order": {"agree": 2, "disagree": 0, "too_close_to_tell": 1}, "mean_difference": -0.0367, "mean_absolute_difference_as_percent_of_the_mean_size": 8.5, "mean_absolute_difference_in_changes_between_members_as_percent_of_their_mean_size": 50.0}, "HSE06 against r²SCAN": {"on_each_member's_sign": {"agree": 3, "disagree": 0}, "on_each_pair's_order": {"agree": 3, "disagree": 0}, "mean_difference": -0.00333, "mean_absolute_difference_as_percent_of_the_mean_size": 2.3, "mean_absolute_difference_in_changes_between_members_as_percent_of_their_mean_size": 25.0}, "r²SCAN with spin–orbit coupling against r²SCAN": {"on_each_member's_sign": {"agree": 3, "disagree": 0}, "on_each_pair's_order": {"agree": 3, "disagree": 0}, "mean_difference": -0.07, "mean_absolute_difference_as_percent_of_the_mean_size": 16.2, "mean_absolute_difference_in_changes_between_members_as_percent_of_their_mean_size": 33.3}}}]}